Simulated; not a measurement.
{"title": "Selective deposition: Hf(MeCp)₂Me(OMe) [methoxo(methyl)bis(methylcyclopentadienyl)hafnium] on a layer of the inhibitor Hacac [acetylacetone (enol)] on amorphous HfO₂ with 6.7 OH per nm²", "layer": {"each_molecule_binds_by": "Hacac + OH* → C₅H₇O₂* + H₂O", "molecules_in_the_full_cell": 4, "molecules_per_nm2": 3.3, "note": "The layer is taken as given here, whether or not it would form and last at a process's temperature."}, "notation": "A star marks what is bound to the surface, and an inhibitor's group is written as its formula in square brackets.", "series": [{"series": "Selective deposition: Hf(MeCp)₂Me(OMe) [methoxo(methyl)bis(methylcyclopentadienyl)hafnium] on a layer of Hacac [acetylacetone (enol)] on each surface", "what_changes": "the surface"}, {"series": "Selective deposition: each precursor on a layer of Hacac [acetylacetone (enol)] on amorphous HfO₂ with 6.7 OH per nm²", "what_changes": "the precursor"}, {"series": "Selective deposition: Hf(MeCp)₂Me(OMe) [methoxo(methyl)bis(methylcyclopentadienyl)hafnium] on a layer of each inhibitor on amorphous HfO₂ with 6.7 OH per nm²", "what_changes": "the inhibitor"}], "method": {"slab": "The slab was cut from a glass that the learned potential PET-MAD-S 1.6 quenched from the melt, and that r²SCAN+rVV10 relaxed to zero stress. Its lower part is held, and carries three split water molecules. That potential placed the water, and annealed the slab, and r²SCAN+rVV10 then chose among several forms. Learned potentials proposed the layer's packing. For this record DFT relaxed all but the 49 held atoms of the slab's 153 (Hf₂₈C₂₀H₃₈O₆₇), in a periodic cell of 11.05 by 10.82 Å at 92° (1.19 nm²) that is 35 Å high. Those atoms and that height are the full layer's.", "dft": "Plane-wave PAW DFT, with a cutoff of 540 eV (around which the plane waves fade out), the Γ point alone, Gaussian smearing of 0.01 eV and a dipole correction. Each gas is one molecule in a box, at the same cutoff. Structures were converged on r²SCAN+rVV10's own forces, to 0.05 eV/Å, or at worst 0.1, unless a doubt says otherwise, by our optimiser, in which a learned potential only chooses the next point. Each energy is then a single point with a search for lower electronic states, magnetic ones included. The values in HSE06-D3(BJ), optB88-vdW, rev-vdW-DF2 and ωB97M-V are such single points on r²SCAN+rVV10's structures, and not those methods' own minima or saddles.", "search": "The structures were proposed by the potential PET-MAD (PET-MAD-S 1.6, learned from r²SCAN without spin), with D3(BJ) added. For binding, the whole precursor was dropped on the layer from up to 30 starts, and the lowest were briefly annealed with the layer. A reaction's own start counts as bound too, unless the potential's way in to it has a hump that would hinder it. A lower start behind such a hump is noted, or listed as a reaction if it binds by over 1.8 eV. Each search's energies count from the lowest, in DFT, of a few forms of the layer alone, among them any lower one that it had itself made. These reactions were searched, unless a note says otherwise: the sort that is fastest on the clean face and up to two others, at the roomiest places that the layer leaves, and the likeliest of a few sorts of attack on the inhibitor. For each, the precursor was lowered into the layer from up to 30 starts, held with its bonds half made, and annealed. The lowest structures were climbed to saddles, or scanned along those bonds. Where the top was low, the precursor was also drawn back out by stages, to look for a higher point on its way in. DFT then converged the best path's top and its products, but didn't follow the path between them. A saddle has a negative curvature in DFT along the reacting bonds, and may have soft unstable motions besides. Where none was reached, the top is a structure that springs held, without the springs' energy, which can lie above or below the true saddle. Where the way in has a top too, the values are for the one whose free energy at 500 K is estimated to be higher, and each rate takes whichever is higher by its own method and temperature. One search or more was repeated with springs that keep the face's reacting atoms or the attacked inhibitor in place, as its first path had strayed. That can also bar a real path, such as one that pulls an atom out of the face. A second learned potential also annealed some of the best structures, and its structure is used where DFT found that clearly lower. Where that had lowered a saddle much, its products were also relaxed from there, and are given if they're clearly lower. A lower pose or path, or another reaction altogether, may exist.", "states": "All of these are r²SCAN+rVV10's, unless a key names another method. An atom's number is its place in the cell, and a bonded neighbour is any atom within about 1.3 times the sum of the covalent radii, which at a saddle can be a mere contact. Energies count from the surface before the step, with any arriving gas far away. A slab's gap and edges are those of the whole thin slab at its k-points, surface states and underside included, so they aren't the material's own. The dipole is the whole cell's, and is positive where its positive end is on top. The room above a site is the mean distance to the inhibitors' nearest heavy atom from points 1.5, 3 and 4.5 Å above it, each counted up to 6 Å. Positions are those of the precursor and the atoms that hold it, with the vacuum along +z.", "rates": "Rates are by transition-state theory, from each named method's energies on r²SCAN+rVV10's structures, with a value for each temperature. The spread is the range of the methods' logarithms. rev-vdW-DF2 and optB88-vdW are close kin, so their agreement shows little. Gases are ideal, with their translation, rigid rotation, symmetry number and spin. Estimated vibrations come from a rule of ours, which turns a gas's rigid motions into soft vibrations and is fitted to calculated ones, so their prefactors are only typical ones. On 919 calculated states, most of them outside that fit, it misses the free energy's thermal part by 12% on average (about 13-fold in a rate at 280 °C), and by far more with bulky ligands, so it's shifted to match a like calculated state where there is one. For a bulky precursor that is bonded or reacting on an insulator's layer, that shift instead comes from fits of ours to how tightly its structure is held, made on about 4,000 calculated states. With each face left out in turn, they miss those states' thermal part by 5% on average (about threefold in a rate at 250 °C). They're less sure in the most crowded states, and at a top that is no saddle. Every site is taken to cover 0.2 nm², to match the calculated one, to ignore its neighbours and to trap each molecule that strikes it while it's empty. Desorption follows from that by detailed balance. “At once” marks a constant over kT/h, about 10¹³ s⁻¹, where this theory fails and no spread is given. A reaction's rate is how fast an unreacted site is converted for good, if that were its only reaction. A product can fall back until its by-product leaves, or until a further step uses it up, which is assumed to take a second. Only the time that a site spends unreacted is counted, so a rate can exceed that step's. The rate includes the wait for a molecule, so it can't exceed the collisions, and methods that all reach that limit may still differ on the barrier. Tunnelling, other conformers and a weakly bound molecule's free gliding are left out, so the spread isn't the whole error. These are single steps on an ideal face, and not rates of growth."}, "known_errors": ["This method's transition states missed our check against measurements: r²SCAN+rVV10 put 18 of 19, mostly of small molecules on silicon and metals, lower against the gas than experiments do, and was off by 0.38 eV on average (76% of their mean size, or 3.7 decades in a rate at 250 °C), and rev-vdW-DF2 by 0.30 eV (59%). A second check judged r²SCAN+rVV10's mean errors by pass marks that we fixed beforehand. Its measurements are mostly of small molecules, and its desorptions mostly of weakly bound ones, near 200 K. The 55 free-energy barriers to desorption from metals were 22% off, mostly too high, which passes, but is no better than guessing one value for all (rev-vdW-DF2 was 30% off, mostly too low, and misses). Without Au and Ag r²SCAN+rVV10's error is 32%, which would miss. The 31 on bare oxides and graphite were 18% off, which passes (rev-vdW-DF2 was 29% off, and misses). The 20 prefactors of desorption were 1.5 decades off, mostly too high, which only just passes, but is no better than guessing one value for all. The 16 free-energy barriers to a first reaction on metals were 26% off, mostly too low, which misses (rev-vdW-DF2 was 26% off, mostly too low, and misses). The 14 free-energy barriers to a layer's decomposition on metals were 51% off, mostly too high, which misses, and is no better than guessing one value for all (rev-vdW-DF2 was 50% off, and misses). The worst was four times too high, in a perfect layer that left its fragments no free site, and 3 more layers gave no value. The 10 chances that a precursor reacts at a collision were 4.2 decades off, too high in 8, which misses, and is no better than guessing one value for all (rev-vdW-DF2 was 4.0 decades off, too high in 8, and misses). About half of those references are our estimates from the dose that saturates a face, whereas the calculation is for its best site. The 12 chances that H₂ or CH₄ reacts at a collision with a metal were 1.6 decades off, too high in 12, which passes (rev-vdW-DF2 was 1.0 decades off, too high in 10, and passes). The 43 full layers' densities were 27% off, which misses. On metals the outcome was right for 42 of 43 molecules that react on heating, and 18 of 27 that leave whole, which misses. Another 5 of its slowest cases hadn't ended. No rate was checked for a precursor of Mo, Ru or Hf, on a native oxide, or for any precursor on a layer.", "The layer is one packing in a small periodic cell, on an ideal slab, and a missing molecule repeats in every cell. A real layer has a range of gaps, and boundaries and dirt, and can spread aside to make room. A co-reactant can also change it, as by hydrolysing a silane's remaining ligands. So these numbers don't say whether a real film grows. No barrier in a layer has been checked against a measurement.", "Forty cases on layers were searched again, from another seed and with twice the effort. In r²SCAN+rVV10, 76 bound states moved by 0.06 eV on average (5% of the binding), and three were lower by 0.2 to 0.9 eV. 126 reactions' tops moved by 0.15 eV (13% of their mean distance from the gas's level): 12 were lower by 0.2 to 1.3 eV, and 14 higher by 0.2 to 1.0. So the fastest rate at 250 °C moved over a hundredfold on 17 of 75 faces. Both searches share their potentials and their rules for sites, and can miss the same path.", "Outside the rates, energies are electronic ones, extrapolated to no smearing, with no zero-point, thermal or entropy terms and no spin–orbit coupling. They hold for this slab and coverage, and the slab's size wasn't varied for this case.", "These are calculated steps on ideal slabs, and no forecast of whether or where a film grows, even where the methods agree. A rule that we built on such steps called 22 of 50 published cases of selective deposition rightly (44%), where always saying “no selectivity” gets 25."], "doubts": ["This is one patch of 1.2 nm² of one glass, whose sites differ from each other and from other patches'."], "on_the_full_layer": {"the_layer_alone": {"room_above_the_roomiest_site_Å": 3.3, "gap_eV": {"r²SCAN+rVV10": 2.52, "HSE06-D3(BJ)": 3.54}, "band_edges_from_the_vacuum_eV": {"r²SCAN+rVV10": {"highest_filled": -4.26, "lowest_empty": -1.74}, "HSE06-D3(BJ)": {"highest_filled": -4.87, "lowest_empty": -1.33}}, "dipole_e_Å": 1.54}, "binding": {"value": {"quantity": "adsorption energy of the whole precursor, which is negative where it binds", "eV": {"r²SCAN+rVV10": -0.74, "HSE06-D3(BJ)": -0.81, "optB88-vdW": -1.01, "rev-vdW-DF2": -0.67, "ωB97M-V": -0.86}, "agreement": "The slab's 5 methods with dispersion agree on the sign, and span 0.34 eV, or 46% of r²SCAN+rVV10's value."}, "held_by": "no bond or hydrogen bond, going by distances", "shortest_distances_Å": {"its C to an inhibitor's H": 2.63}, "height_of_its_Hf_above_the_undisturbed_layer's_highest_heavy_atom_Å": 2.9, "bader_charge_of_the_bound_molecule_e": 0.0}, "reactions": [{"sort": "exchange of its OMe with the face's O–H", "equation": "O–H* + Hf(MeCp)₂Me(OMe) → O–Hf(MeCp)₂Me* + MeOH"}, {"sort": "exchange of its Me with the face's O–H", "equation": "O–H* + Hf(MeCp)₂Me(OMe) → O–Hf(MeCp)₂(OMe)* + CH₄", "outcome": "DFT converged a saddle.", "doubts": ["Its way in between the inhibitors wasn't followed all the way from the gas, and may have a higher point.", "Some of these results are doubtful; see the notes after them."], "values": [{"quantity": "energy of the saddle, from the layer and the gas apart", "eV": {"r²SCAN+rVV10": 2.11, "HSE06-D3(BJ)": 2.03, "optB88-vdW": 1.63, "rev-vdW-DF2": 2.12, "ωB97M-V": 2.18}, "agreement": "The slab's 5 methods with dispersion agree on the sign, and span 0.55 eV, or 26% of r²SCAN+rVV10's value."}, {"quantity": "barrier, from the bound precursor to the saddle", "eV": {"r²SCAN+rVV10": 2.86, "HSE06-D3(BJ)": 2.85, "optB88-vdW": 2.64, "rev-vdW-DF2": 2.79, "ωB97M-V": 3.04}, "agreement": "The slab's 5 methods with dispersion span 0.40 eV, or 14% of r²SCAN+rVV10's value."}, {"quantity": "that top less the same reaction's on the clean face, each from its own reactants apart, in its own cell and at its own best site, which needn't be the same one", "eV": {"r²SCAN+rVV10": 2.74, "HSE06-D3(BJ)": 2.7, "optB88-vdW": 2.28, "rev-vdW-DF2": 2.52, "ωB97M-V": 2.67}, "agreement": "The slab's 5 methods with dispersion agree on the sign, and span 0.46 eV, or 17% of r²SCAN+rVV10's value."}, {"quantity": "reaction energy with all the products on the surface, from the layer and the gas apart", "eV": {"r²SCAN+rVV10": 0.17, "HSE06-D3(BJ)": 0.17, "optB88-vdW": -0.35, "rev-vdW-DF2": 0.2, "ωB97M-V": 0.09}, "agreement": "The slab's 5 methods with dispersion disagree on the sign, and span 0.55 eV, or 324% of r²SCAN+rVV10's value."}, {"quantity": "reaction energy with its last product in the gas, from the layer and the gas apart", "eV": {"r²SCAN+rVV10": 0.26, "HSE06-D3(BJ)": 0.2, "optB88-vdW": -0.26, "rev-vdW-DF2": 0.17, "ωB97M-V": 0.24}, "agreement": "The slab's 5 methods with dispersion disagree on the sign, and span 0.52 eV, or 200% of r²SCAN+rVV10's value."}], "states": [{"state": "the reaction's top", "energy_eV": 2.11, "lengths_Å": {"H93–C181": 1.46, "Hf154–O92": 2.11, "O92–H93": 1.19, "Hf154–C181": 2.48}, "height_of_its_Hf_above_the_undisturbed_layer's_highest_heavy_atom_Å": 0.2, "other_changes_among_the_surface's_own_bonds": "Hf55–O94, Hf78–O80 and Hf82–O92 parted", "bonded_neighbours_Å": {"O92": "H93 1.19, Hf55 2.06, Hf154 2.11", "H93": "O92 1.19, Hf154 2.05", "Hf154": "O186 1.93, O92 2.11, H93 2.05, C160 2.34, C181 2.48, C171 2.50, C172 2.50, C173 2.50, C168 2.52, C169 2.53", "C181": "H184 1.09, H182 1.09, H183 1.10, Hf154 2.48"}, "bader_charges_e": {"O92": -1.29, "H93": 0.46, "Hf154": 2.42, "C181": -0.48}, "gap_eV": {"r²SCAN+rVV10": 2.26, "HSE06-D3(BJ)": 3.03}, "dipole_e_Å": 0.91}, {"state": "the products on the surface", "energy_eV": 0.17, "lengths_Å": {"H93–C181": 1.09, "Hf154–O92": 1.96, "O92–H93": 4.23, "Hf154–C181": 4.17}, "height_of_its_Hf_above_the_undisturbed_layer's_highest_heavy_atom_Å": 0.7, "other_changes_among_the_surface's_own_bonds": "Hf55–O70, Hf78–O80 and Hf82–O92 parted", "bonded_neighbours_Å": {"O92": "Hf154 1.96, Hf55 2.00", "H93": "C181 1.09", "Hf154": "O92 1.96, O186 1.98, 10 C at 2.47 to 2.67", "C181": "H182 1.08, H184 1.09, H93 1.09, H183 1.09"}, "bader_charges_e": {"O92": -1.28, "H93": 0.0, "Hf154": 2.41, "C181": -0.02}, "gap_eV": {"r²SCAN+rVV10": 3.04, "HSE06-D3(BJ)": 3.86}, "dipole_e_Å": 1.05}, {"state": "the surface without what leaves", "energy_eV": 0.26, "lengths_Å": {"Hf154–O92": 1.96}, "height_of_its_Hf_above_the_undisturbed_layer's_highest_heavy_atom_Å": 0.7, "other_changes_among_the_surface's_own_bonds": "Hf55–O70, Hf74–O94, Hf78–O80 and Hf82–O92 parted", "bonded_neighbours_Å": {"O92": "Hf154 1.96, Hf55 1.99", "Hf154": "O92 1.96, O186 1.97, 10 C at 2.50 to 2.63"}, "bader_charges_e": {"O92": -1.29, "Hf154": 2.41}, "gap_eV": {"r²SCAN+rVV10": 3.08, "HSE06-D3(BJ)": 3.91}, "dipole_e_Å": 1.02}], "notes_on_the_results": {"doubts": ["Its saddle wasn't followed down to the reactants and the products.", "The search drew one of the face's own O atoms 2.1 Å up, and the energies include that. No barrier to that was calculated.", "The search drew one of the face's own O atoms 2.4 Å up in the products, and the energies include that. No barrier to that was calculated."]}}, {"sort": "an attack at the O that anchors the inhibitor, with a ligand going to the face's Hf", "equation": "[C₅H₇O₂]* + Hf(MeCp)₂Me(OMe) → Me* + [C₅H₇O₂]Hf(MeCp)₂(OMe)*", "outcome": "DFT converged a saddle. On the way in between the inhibitors, the potential found no hump that lay above both its own top of the reaction and a level 1.1 eV under the gas.", "doubts": ["Some of these results are doubtful; see the notes after them."], "values": [{"quantity": "energy of the saddle, from the layer and the gas apart", "eV": {"r²SCAN+rVV10": 1.35, "HSE06-D3(BJ)": 1.35, "optB88-vdW": 1.09, "rev-vdW-DF2": 1.48, "ωB97M-V": 1.19}, "agreement": "The slab's 5 methods with dispersion agree on the sign, and span 0.39 eV, or 29% of r²SCAN+rVV10's value."}, {"quantity": "barrier, from the bound precursor to the saddle", "eV": {"r²SCAN+rVV10": 2.09, "HSE06-D3(BJ)": 2.16, "optB88-vdW": 2.1, "rev-vdW-DF2": 2.15, "ωB97M-V": 2.05}, "agreement": "The slab's 5 methods with dispersion span 0.11 eV, or 5% of r²SCAN+rVV10's value."}, {"quantity": "reaction energy with all the products on the surface, from the layer and the gas apart", "eV": {"r²SCAN+rVV10": 0.01, "HSE06-D3(BJ)": -0.01, "optB88-vdW": -0.22, "rev-vdW-DF2": 0.07, "ωB97M-V": -0.14}, "agreement": "The slab's 5 methods with dispersion disagree on the sign, and span 0.29 eV."}], "states": [{"state": "the reaction's top", "energy_eV": 1.35, "lengths_Å": {"Hf154–O104": 2.12, "C181–Hf55": 2.54, "Hf154–C181": 2.66, "O104–Hf55": 4.31}, "height_of_its_Hf_above_the_undisturbed_layer's_highest_heavy_atom_Å": 1.0, "bonded_neighbours_Å": {"Hf55": "O80 1.96, O72 2.02, O92 2.20, O70 2.26, O94 2.29, O100 2.30, C181 2.54", "O104": "C102 1.28, Hf154 2.12", "Hf154": "O186 2.03, O104 2.12, 11 C at 2.52 to 2.66", "C181": "H182 1.07, H183 1.08, H184 1.08, Hf55 2.54, Hf154 2.66"}, "bader_charges_e": {"Hf55": 2.69, "O104": -1.28, "Hf154": 2.37, "C181": -0.56}, "gap_eV": {"r²SCAN+rVV10": 2.35, "HSE06-D3(BJ)": 3.17}, "dipole_e_Å": 1.28}, {"state": "the products on the surface", "energy_eV": 0.01, "lengths_Å": {"Hf154–O104": 2.15, "C181–Hf55": 2.29, "Hf154–C181": 4.86, "O104–Hf55": 8.28}, "height_of_its_Hf_above_the_undisturbed_layer's_highest_heavy_atom_Å": 2.2, "other_changes_among_the_surface's_own_bonds": "Hf55–O118 formed, and Hf55–O100 parted", "bonded_neighbours_Å": {"Hf55": "O80 1.97, O72 2.03, O70 2.09, O92 2.22, O118 2.33, C181 2.29", "O104": "C102 1.28, Hf154 2.15", "Hf154": "O186 2.00, O104 2.15, O100 2.24, 10 C at 2.52 to 2.60", "C181": "H183 1.10, H182 1.10, H184 1.10, Hf55 2.29"}, "bader_charges_e": {"Hf55": 2.65, "O104": -1.26, "Hf154": 2.43, "C181": -0.47}, "gap_eV": {"r²SCAN+rVV10": 2.69, "HSE06-D3(BJ)": 3.69}, "dipole_e_Å": 1.23}], "positions_Å": {"the reaction's top": "Hf55 4.01 5.12 17.21; O70 5.46 6.50 16.16; O72 5.40 3.71 16.84; O80 3.20 5.27 15.43; O92 2.78 6.94 17.29; O94 2.96 3.10 16.94; O100 5.19 5.69 19.10; C102 5.04 4.35 21.87; O104 3.84 4.29 21.44; Hf154 1.94 5.18 21.75; C155 -0.09 4.25 22.96; C156 0.84 3.19 23.02; C157 1.46 2.58 24.23; C158 1.09 2.79 21.69; C159 0.25 3.54 20.82; C160 -0.48 4.44 21.61; H161 -0.49 4.79 23.81; H162 2.54 2.65 24.20; H163 1.18 1.53 24.30; H164 1.12 3.08 25.14; H165 1.79 2.03 21.39; H166 0.20 3.44 19.75; H167 -1.22 5.13 21.25; C168 1.33 7.55 22.66; C169 2.68 7.68 22.25; C170 3.86 7.99 23.11; C171 2.72 7.45 20.86; C172 1.39 7.23 20.40; C173 0.54 7.31 21.51; H174 0.97 7.65 23.67; H175 4.60 8.57 22.55; H176 4.35 7.07 23.45; H177 3.57 8.56 23.99; H178 3.61 7.45 20.25; H179 1.11 7.03 19.38; H180 -0.54 7.22 21.49; C181 2.46 4.73 19.19; H182 3.07 5.55 19.48; H183 2.77 3.73 19.46; H184 1.55 4.89 18.63; C185 2.41 5.57 24.86; O186 2.79 5.16 23.59; H187 2.61 6.64 25.04; H188 2.97 5.01 25.63; H189 1.34 5.41 25.07"}, "notes_on_the_results": {"doubts": ["Its saddle wasn't followed down to the reactants and the products.", "Its product is a neutral HfC₁₈H₂₄O₃ with no bond to the face or the layer, which could desorb. That wasn't calculated, so its rate isn't that of anything's staying, and leaves out any escape before that product falls back."]}}], "not_searched": ["The clean face's reaction Hf(MeCp)₂Me(OMe) → Hf(MeCp)₂(OMe)* + Me* wasn't searched here."], "rates": {"celsius": [150, 250, 350], "gas_pressure_Pa": 10, "log10_collisions_with_a_site_per_second": [4.1, 4.1, 4.0], "the_whole_molecule": {"vibrations": "estimated", "entropy_of_adsorption_J_per_mol_K_at_250_C_and_1_bar": -209, "desorption": {"log10_prefactor_per_second_at_250_C": 18.8, "arrhenius_activation_energy_eV_at_250_C": {"r²SCAN+rVV10": 0.63, "optB88-vdW": 0.89, "HSE06-D3(BJ)": 0.7, "ωB97M-V": 0.75}, "log10_rate_constant_per_second": {"r²SCAN+rVV10": [11.2, 12.7, "at once"], "rev-vdW-DF2": [12.1, "at once", "at once"], "optB88-vdW": [8.1, 10.1, 11.5], "HSE06-D3(BJ)": [10.4, 12.0, 13.1], "ωB97M-V": [9.8, 11.6, 12.7], "spread": [4.0, null, null]}}, "log10_share_of_sites_taken_if_it_did_not_react": {"r²SCAN+rVV10": [-7.1, -8.6, -9.6], "rev-vdW-DF2": [-7.9, -9.3, -10.2], "optB88-vdW": [-4.0, -6.1, -7.5], "HSE06-D3(BJ)": [-6.3, -7.9, -9.0], "ωB97M-V": [-5.7, -7.5, -8.7], "spread": [3.9, 3.2, 2.7]}}, "reactions": [{"equation": "O–H* + Hf(MeCp)₂Me(OMe) → O–Hf(MeCp)₂Me* + MeOH"}, {"equation": "O–H* + Hf(MeCp)₂Me(OMe) → O–Hf(MeCp)₂(OMe)* + CH₄", "vibrations": "estimated", "over_its_transition_state_from_the_bound_molecule": {"log10_prefactor_per_second_at_250_C": 12.1, "log10_rate_constant_per_second": {"r²SCAN+rVV10": [-20.8, -14.5, -10.3], "rev-vdW-DF2": [-20.1, -13.9, -9.7], "optB88-vdW": [-18.2, -12.4, -8.5], "HSE06-D3(BJ)": [-20.7, -14.5, -10.2], "ωB97M-V": [-23.1, -16.4, -11.8], "spread": [4.9, 4.0, 3.3]}}, "log10_rate_per_site_per_second_if_it_were_the_only_reaction": {"r²SCAN+rVV10": [-27.9, -23.2, -19.9], "rev-vdW-DF2": [-28.0, -23.2, -19.9], "optB88-vdW": [-22.2, -18.5, -16.0], "HSE06-D3(BJ)": [-27.0, -22.4, -19.2], "ωB97M-V": [-28.8, -23.8, -20.5], "spread": [6.6, 5.3, 4.5]}}, {"equation": "[C₅H₇O₂]* + Hf(MeCp)₂Me(OMe) → Me* + [C₅H₇O₂]Hf(MeCp)₂(OMe)*, where the inhibitor's group is in square brackets", "note": "By r²SCAN+rVV10 at 350 °C its product mostly falls back, so its rate rests on the assumed further step, and would be higher if that is quicker.", "vibrations": "estimated", "over_its_transition_state_from_the_bound_molecule": {"log10_prefactor_per_second_at_250_C": 10.4, "arrhenius_activation_energy_eV_at_250_C": {"r²SCAN+rVV10": 2.11, "rev-vdW-DF2": 2.16, "optB88-vdW": 2.11, "HSE06-D3(BJ)": 2.18, "ωB97M-V": 2.07}, "log10_rate_constant_per_second": {"r²SCAN+rVV10": [-14.7, -9.9, -6.6], "rev-vdW-DF2": [-15.3, -10.4, -7.1], "optB88-vdW": [-14.7, -9.9, -6.6], "HSE06-D3(BJ)": [-15.5, -10.6, -7.2], "ωB97M-V": [-14.2, -9.5, -6.3], "spread": [1.3, 1.1, 0.9]}}, "log10_reverse_rate_constant_per_second": {"r²SCAN+rVV10": [-3.6, -0.6, 1.4], "rev-vdW-DF2": [-4.5, -1.3, 0.9], "optB88-vdW": [-3.3, -0.3, 1.7], "HSE06-D3(BJ)": [-3.9, -0.8, 1.3], "ωB97M-V": [-3.5, -0.5, 1.5], "spread": [1.2, 1.0, 0.8]}, "log10_rate_of_first_reaching_its_product_per_site_per_second": {"r²SCAN+rVV10": [-21.8, -18.5, -16.2], "rev-vdW-DF2": [-23.3, -19.7, -17.2], "optB88-vdW": [-18.7, -16.0, -14.1], "HSE06-D3(BJ)": [-21.8, -18.5, -16.2], "ωB97M-V": [-19.9, -17.0, -15.0], "spread": [4.6, 3.7, 3.1]}, "log10_rate_per_site_per_second_if_it_were_the_only_reaction": {"r²SCAN+rVV10": [-21.8, -18.6, -17.7], "rev-vdW-DF2": [-23.3, -19.7, -18.2], "optB88-vdW": [-18.7, -16.2, -15.8], "HSE06-D3(BJ)": [-21.8, -18.6, -17.5], "ωB97M-V": [-19.9, -17.1, -16.5], "spread": [4.6, 3.5, 2.4]}}]}}, "on_the_layer_with_one_molecule_missing": {"the_layer_alone": {"room_above_the_roomiest_site_Å": 3.4, "gap_eV": {"r²SCAN+rVV10": 2.68, "HSE06-D3(BJ)": 3.71}, "band_edges_from_the_vacuum_eV": {"r²SCAN+rVV10": {"highest_filled": -4.54, "lowest_empty": -1.86}, "HSE06-D3(BJ)": {"highest_filled": -5.17, "lowest_empty": -1.46}}, "dipole_e_Å": 1.35}, "binding": {"value": {"quantity": "adsorption energy of the whole precursor, which is negative where it binds", "eV": {"r²SCAN+rVV10": -0.86, "HSE06-D3(BJ)": -0.93, "optB88-vdW": -1.12, "rev-vdW-DF2": -0.75, "ωB97M-V": -0.98}, "agreement": "The slab's 5 methods with dispersion agree on the sign, and span 0.37 eV, or 43% of r²SCAN+rVV10's value."}, "held_by": "no bond or hydrogen bond, going by distances", "shortest_distances_Å": {"its O to an inhibitor's H": 2.29}, "height_of_its_Hf_above_the_undisturbed_layer's_highest_heavy_atom_Å": 1.7, "bader_charge_of_the_bound_molecule_e": 0.0}, "reactions": [{"sort": "exchange of its OMe with the face's O–H", "equation": "O–H* + Hf(MeCp)₂Me(OMe) → O–Hf(MeCp)₂Me* + MeOH"}, {"sort": "exchange of its Me with the face's O–H", "equation": "O–H* + Hf(MeCp)₂Me(OMe) → O–Hf(MeCp)₂(OMe)* + CH₄"}, {"sort": "an attack at the O that anchors the inhibitor, with a ligand going to the face's Hf", "equation": "[C₅H₇O₂]* + Hf(MeCp)₂Me(OMe) → Me* + [C₅H₇O₂]Hf(MeCp)₂(OMe)*"}], "not_searched": ["The clean face's reaction Hf(MeCp)₂Me(OMe) → Hf(MeCp)₂(OMe)* + Me* wasn't searched here."], "rates": {"celsius": [150, 250, 350], "gas_pressure_Pa": 10, "log10_collisions_with_a_site_per_second": [4.1, 4.1, 4.0], "the_whole_molecule": {"vibrations": "estimated", "entropy_of_adsorption_J_per_mol_K_at_250_C_and_1_bar": -209, "desorption": {"log10_prefactor_per_second_at_250_C": 18.8, "arrhenius_activation_energy_eV_at_250_C": {"r²SCAN+rVV10": 0.75, "rev-vdW-DF2": 0.64, "optB88-vdW": 1.0, "HSE06-D3(BJ)": 0.82, "ωB97M-V": 0.87}, "log10_rate_constant_per_second": {"r²SCAN+rVV10": [9.8, 11.5, 12.7], "rev-vdW-DF2": [11.1, 12.6, "at once"], "optB88-vdW": [6.8, 9.1, 10.6], "HSE06-D3(BJ)": [9.0, 10.9, 12.1], "ωB97M-V": [8.4, 10.4, 11.7], "spread": [4.3, 3.5, null]}}, "log10_share_of_sites_taken_if_it_did_not_react": {"r²SCAN+rVV10": [-5.7, -7.5, -8.6], "rev-vdW-DF2": [-7.0, -8.5, -9.5], "optB88-vdW": [-2.7, -5.0, -6.6], "HSE06-D3(BJ)": [-4.9, -6.8, -8.1], "ωB97M-V": [-4.2, -6.3, -7.7], "spread": [4.3, 3.5, 2.9]}}, "reactions": [{"equation": "O–H* + Hf(MeCp)₂Me(OMe) → O–Hf(MeCp)₂Me* + MeOH"}, {"equation": "O–H* + Hf(MeCp)₂Me(OMe) → O–Hf(MeCp)₂(OMe)* + CH₄"}, {"equation": "[C₅H₇O₂]* + Hf(MeCp)₂Me(OMe) → Me* + [C₅H₇O₂]Hf(MeCp)₂(OMe)*, where the inhibitor's group is in square brackets", "note": "By r²SCAN+rVV10 at 350 °C its product mostly falls back, so its rate rests on the assumed further step, and would be higher if that is quicker.", "vibrations": "estimated", "over_its_transition_state_from_the_bound_molecule": {"log10_prefactor_per_second_at_250_C": 10.4, "log10_rate_constant_per_second": {"r²SCAN+rVV10": [-18.4, -12.9, -9.2], "rev-vdW-DF2": [-19.1, -13.5, -9.7], "optB88-vdW": [-18.9, -13.3, -9.5], "HSE06-D3(BJ)": [-18.6, -13.1, -9.3], "ωB97M-V": [-19.5, -13.8, -9.9], "spread": [1.1, 0.9, 0.7]}}, "log10_rate_per_site_per_second_if_it_were_the_only_reaction": {"r²SCAN+rVV10": [-24.1, -20.7, -19.7], "rev-vdW-DF2": [-26.1, -22.1, -20.4], "optB88-vdW": [-21.6, -18.5, -17.7], "HSE06-D3(BJ)": [-23.5, -19.9, -18.6], "ωB97M-V": [-23.7, -20.1, -18.6], "spread": [4.5, 3.6, 2.7]}}]}}, "run_times": ["annealing of the layer with the learned potential PET-MAD and D3(BJ), 2 runs (141 to 153 atoms): 631 to 710 s each on 16 vCPUs (AMD EPYC).", "search for the precursor's poses on the layer with the learned potential PET-MAD and D3(BJ), 2 runs (177 to 189 atoms): 881 to 961 s each on 16 vCPUs (AMD EPYC).", "search for the precursor's reaction in the layer with the learned potential PET-MAD and D3(BJ), 8 runs (177 to 189 atoms): 2,920 to 3,873 s each on 16 vCPUs (AMD EPYC, Intel Xeon).", "r²SCAN+rVV10 relaxation of a molecule in the DFT code, with the learned potential PET-MAD choosing the steps (36 atoms): 74 s on 16 vCPUs (AMD EPYC).", "r²SCAN+rVV10 single point of a molecule in the DFT code, with a search for lower electronic states (36 atoms): 57 s on 16 vCPUs (AMD EPYC).", "r²SCAN+rVV10 relaxation, with the learned potential PET-MAD choosing the steps, 28 runs (141 to 189 atoms): 39 to 829 s each on 16 vCPUs (AMD EPYC, Intel Xeon).", "anneals by molecular dynamics, and relaxations with a learned potential, and not DFT, 10 runs (177 to 189 atoms): 58 to 255 s each on one shared H100.", "r²SCAN+rVV10 single point, with a search for lower electronic states, 20 runs (141 to 189 atoms): 120 to 1,475 s each on 16 vCPUs (AMD EPYC, Intel Xeon).", "r²SCAN+rVV10 search for a saddle in the DFT code, with the learned potential PET-MAD choosing the steps, 11 runs (177 to 189 atoms): 65 to 697 s each on 16 vCPUs (AMD EPYC, Intel Xeon).", "r²SCAN+rVV10 relaxation of a molecule in the DFT code, with the learned potential PET-MAD choosing the steps, 2 runs (5 to 6 atoms): 16 to 27 s each on 8 vCPUs (AMD EPYC).", "r²SCAN+rVV10 single point of a molecule in the DFT code, with a search for lower electronic states, 2 runs (5 to 6 atoms): 23 to 31 s each on 8 vCPUs (AMD EPYC).", "rev-vdW-DF2 single point, with a search for lower electronic states, 2 runs (141 to 153 atoms): 76 to 110 s each on 16 vCPUs (AMD EPYC).", "optB88-vdW single point, with a search for lower electronic states, 2 runs (141 to 153 atoms): 81 to 93 s each on 16 vCPUs (AMD EPYC).", "HSE06-D3(BJ) single point, with a search for lower electronic states, 2 runs (141 to 153 atoms): 23 to 24 s each on one H200.", "ωB97M-V single point, with a search for lower electronic states (153 atoms): 48 s on one H100.", "rev-vdW-DF2 single point of a molecule in the DFT code, with a search for lower electronic states (36 atoms): 27 s on 16 vCPUs (AMD EPYC).", "optB88-vdW single point of a molecule in the DFT code, with a search for lower electronic states (36 atoms): 40 s on 16 vCPUs (Intel Xeon).", "HSE06-D3(BJ) single point of a molecule in the DFT code, with a search for lower electronic states (36 atoms): 16 s on one H200.", "ωB97M-V single point of a molecule in the DFT code, with a search for lower electronic states (36 atoms): 22 s on one H200.", "rev-vdW-DF2 single point of a molecule in the DFT code, with a search for lower electronic states, 2 runs (5 to 6 atoms): 13 to 16 s each on 8 vCPUs (AMD EPYC).", "optB88-vdW single point of a molecule in the DFT code, with a search for lower electronic states, 2 runs (5 to 6 atoms): 13 to 17 s each on 8 vCPUs (AMD EPYC).", "HSE06-D3(BJ) single point of a molecule in the DFT code, with a search for lower electronic states, 2 runs (5 to 6 atoms): 14 s each on 8 vCPUs (AMD EPYC).", "ωB97M-V single point of a molecule in the DFT code, with a search for lower electronic states, 2 runs (5 to 6 atoms): 40 to 60 s each on 8 vCPUs (AMD EPYC).", "rev-vdW-DF2 single points on 9 structures in the DFT code, with a search for lower electronic states, 2 runs (177 to 189 atoms): 711 to 1,086 s each on 16 vCPUs (AMD EPYC, Intel Xeon).", "optB88-vdW single points on 9 structures in the DFT code, with a search for lower electronic states, 2 runs (177 to 189 atoms): 1,031 to 1,448 s each on 16 vCPUs (Intel Xeon).", "HSE06-D3(BJ) single points on 9 structures in the DFT code, with a search for lower electronic states, 2 runs (177 to 189 atoms): 5,686 to 7,064 s each on 16 vCPUs (AMD EPYC, Intel Xeon).", "ωB97M-V single points on 9 structures in the DFT code, with a search for lower electronic states, 2 runs (177 to 189 atoms): 21,858 to 22,070 s each on 16 vCPUs (AMD EPYC).", "ωB97M-V single point, with a search for lower electronic states (141 atoms): 52 s on one H200."]}